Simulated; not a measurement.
{"formula": "Ag2InAsS4", "space_group": "P1", "property": "infrared spectrum", "method": {"name": "r²SCAN, from the harmonic vibrations at Γ and the Born charges", "program": "dft", "known_error": "In our tests of r²SCAN on 200 measured infrared and Raman lines of 41 crystals, half of the frequencies were within 1.6% and nine in ten within 7%, soft ones worst, but no intensity was compared with a measurement."}, "notes": ["By symmetry, the optical modes are 21A, seen in both Raman and infrared spectra.", "Only a few kinds of bond are examined in naming a mode's motion, so it may also stretch others.", "The lines are at their harmonic, transverse frequencies. Stability away from Γ wasn't calculated. Intensities are areas, averaged over directions and for a mole of the formula as it's written. A relative one has the largest as 100. Only the main shares of the kinetic energy are given.", "The remaining notes are on the crystal's structure and ground state.", "r²SCAN puts Cu's and Ag's filled d levels too high, so such a compound's gap is typically 0.6 to 1.1 eV too narrow, and can close."], "caution": "The crystal's structure or ground state is in some doubt; see the notes after the results.", "values": {"infrared_active_lines": 21, "strongest_line_cm-1": 289, "its_intensity_km_per_mol": 430, "total_intensity_km_per_mol": 2654, "highest_polar_longitudinal_frequency_cm-1": 346, "lines": [{"frequency_cm-1": 41, "symmetry": "A", "relative_intensity": 2, "raman_active": true, "kinetic_energy": "Ag 63%, In 16%"}, {"frequency_cm-1": 51, "symmetry": "A", "relative_intensity": 0, "raman_active": true, "kinetic_energy": "Ag 74%, In 15%"}, {"frequency_cm-1": 56, "symmetry": "A", "relative_intensity": 4, "raman_active": true, "kinetic_energy": "Ag 81%"}, {"frequency_cm-1": 60, "symmetry": "A", "relative_intensity": 2, "raman_active": true, "kinetic_energy": "Ag 60%, In 19%"}, {"frequency_cm-1": 70, "symmetry": "A", "relative_intensity": 4, "raman_active": true, "kinetic_energy": "Ag 81%"}, {"frequency_cm-1": 83, "symmetry": "A", "relative_intensity": 10, "raman_active": true, "kinetic_energy": "As 31%, Ag 28%, In 21%"}, {"frequency_cm-1": 97, "symmetry": "A", "relative_intensity": 11, "raman_active": true, "kinetic_energy": "Ag 38%, As 33%, S 15%"}, {"frequency_cm-1": 110, "symmetry": "A", "relative_intensity": 8, "raman_active": true, "kinetic_energy": "In 45%, As 22%, Ag 19%"}, {"frequency_cm-1": 138, "symmetry": "A", "relative_intensity": 19, "raman_active": true, "kinetic_energy": "S 79%"}, {"frequency_cm-1": 146, "symmetry": "A", "relative_intensity": 52, "raman_active": true, "kinetic_energy": "S 47%, In 37%"}, {"frequency_cm-1": 152, "symmetry": "A", "relative_intensity": 16, "raman_active": true, "kinetic_energy": "S 85%"}, {"frequency_cm-1": 170, "symmetry": "A", "relative_intensity": 60, "raman_active": true, "kinetic_energy": "S 75%, As 19%"}, {"frequency_cm-1": 198, "symmetry": "A", "relative_intensity": 67, "raman_active": true, "kinetic_energy": "S 90%"}, {"frequency_cm-1": 208, "symmetry": "A", "relative_intensity": 22, "raman_active": true, "kinetic_energy": "S 86%"}, {"frequency_cm-1": 243, "symmetry": "A", "relative_intensity": 45, "raman_active": true, "kinetic_energy": "S 81%"}, {"frequency_cm-1": 249, "symmetry": "A", "relative_intensity": 55, "raman_active": true, "kinetic_energy": "S 84%"}, {"frequency_cm-1": 252, "symmetry": "A", "relative_intensity": 36, "raman_active": true, "kinetic_energy": "S 89%"}, {"frequency_cm-1": 289, "symmetry": "A", "relative_intensity": 100, "raman_active": true, "kinetic_energy": "S 77%"}, {"frequency_cm-1": 301, "symmetry": "A", "relative_intensity": 73, "raman_active": true, "kinetic_energy": "S 74%, As 24%", "motion": "stretches As–S"}, {"frequency_cm-1": 316, "symmetry": "A", "relative_intensity": 20, "raman_active": true, "kinetic_energy": "S 80%, As 18%", "motion": "stretches As–S"}, {"frequency_cm-1": 341, "symmetry": "A", "relative_intensity": 11, "raman_active": true, "kinetic_energy": "S 83%, As 15%", "motion": "stretches As–S"}]}, "structure": {"cell": {"a": 4.104, "b": 6.75, "c": 6.445, "alpha": 82.16, "beta": 72.65, "gamma": 92.71}, "sites": [["Ag", "1a", 0, 0, 0], ["Ag", "1a", 0.2006, 0.7935, 0.5744], ["In", "1a", 0.501, 0.4928, 0.0589], ["As", "1a", 0.7913, 0.2636, 0.5277], ["S", "1a", 0.2399, 0.1362, 0.2927], ["S", "1a", 0.5733, 0.8304, 0.8388], ["S", "1a", 0.8697, 0.5737, 0.3101], ["S", "1a", 1.0244, 0.3683, 0.7815]], "relaxed_in": "r²SCAN", "starting_structure": "a calculated one from the Alexandria database"}, "ground_state": {"method": "r²SCAN", "program": "dft", "energy_above_hull_meV_per_atom": 67, "magnetic_order": "none"}, "notes_on_the_results": {"notes": ["The Born charges, as means over directions and each element's atoms, are 1.27 for Ag, 3.67 for In, 2.55 for As and −2.19 for S. A line's dipole needn't follow from the mean Born charges, since their principal values run from 0.85 to 1.46 for Ag, from 1.91 to 3.40 for As and from −4.00 to −1.30 for S.", "The remaining notes are on the crystal's structure and ground state.", "The crystal's relaxation moved far from the starting structure."]}, "run_times": {"this_property": ["r²SCAN DFPT Γ-point phonons, permittivity and Born charges with their ground state (8 atoms, 160 k-points, further k-points of its own for the field's response): 3.1 min on 16 vCPUs (Intel Xeon)."]}}